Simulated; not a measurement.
{"formula": "In4Ti3Br12", "space_group": "Cm", "property": "electric field gradients and quadrupole couplings", "method": {"name": "r²SCAN+U+rVV10 (U = 1.4 eV on Ti)", "program": "dft", "known_error": "In our tests on 74 crystals, none a known magnet or with a U, 83 quadrupole couplings lay typically 10% from the measured ones, but small ones can be far off, and in four salts with nearly degenerate d orbitals Fe's Mössbauer splittings were mostly 1.6 to 3 times too large."}, "notes": ["The gradients are for atoms at rest. Vzz is the tensor's principal value of largest size. A coupling is the size of eQVzz/h, for the isotope's tabulated quadrupole moment Q (Stone, IAEA, INDC(NDS)-0833, 2021). A site's number counts its element's sites in the structure's order.", "Spin–orbit coupling is left out, which can move the gradients at and beside In. In our tests it moved some heavy elements' by next to nothing, and Bi's in Bi₂Se₃ by over half.", "The gradients are those of the magnetic state, whose order, uneven filling of the orbitals or slight distortion can give a site a gradient or an asymmetry that the structure's symmetry forbids. Where it makes a site's atoms differ, the largest is given. An NQR line leaves out the hyperfine field of that order, which would split it.", "The remaining notes are on the crystal's structure and ground state.", "In our tests on five chlorides and bromides, the gap in r²SCAN with a U was up to 1.5 eV too narrow.", "r²SCAN+U+rVV10 can choose the wrong magnetic order, or give one to a crystal that really has none.", "With a U, an order of the d orbitals can distort a crystal far more than it really does."], "caution": "Some of these results are doubtful; see the notes after them.", "structure": {"cell": {"a": 12.755, "b": 7.373, "c": 13.015, "beta": 107.67}, "sites": [["In", "2a", 0, 0, 0], ["In", "2a", 0.1678, 0, 0.592], ["In", "2a", 0.3661, 0, 0.2168], ["In", "2a", 0.5978, 0, 0.8242], ["Ti", "2a", 0.6683, 0, 0.1543], ["Ti", "2a", 0.7545, 0, 0.4025], ["Ti", "2a", 0.8483, 0, 0.6638], ["Br", "2a", 0.0516, 0, 0.7786], ["Br", "2a", 0.4691, 0, 0.0314], ["Br", "2a", 0.6409, 0, 0.5419], ["Br", "2a", 0.8754, 0, 0.2713], ["Br", "4b", 0.128, 0.2511, 0.2809], ["Br", "4b", 0.2121, 0.2516, 0.0292], ["Br", "4b", 0.3056, 0.252, 0.7807], ["Br", "4b", 0.3851, 0.2557, 0.5334]], "relaxed_in": "r²SCAN+U+rVV10 (U = 1.4 eV on Ti)", "starting_structure": "a calculated one from the Materials Cloud three-dimensional crystals database, as copied in the data set Massive Atomic Diversity"}, "values": {"sites": {"In1": {"Vzz_1e21_V_per_m2": -3.98, "asymmetry": 0.01, "isotope": "115In", "quadrupole_coupling_size_MHz": 74.2, "highest_NQR_line_MHz": 12.4}, "In2": {"Vzz_1e21_V_per_m2": -3.77, "asymmetry": 0.08, "isotope": "115In", "quadrupole_coupling_size_MHz": 70.4, "highest_NQR_line_MHz": 11.7}, "In3": {"Vzz_1e21_V_per_m2": -4.26, "asymmetry": 0.44, "isotope": "115In", "quadrupole_coupling_size_MHz": 79.4, "highest_NQR_line_MHz": 13.0}, "In4": {"Vzz_1e21_V_per_m2": -1.97, "asymmetry": 0.58, "isotope": "115In", "quadrupole_coupling_size_MHz": 36.7, "highest_NQR_line_MHz": 5.95}, "Ti1": {"Vzz_1e21_V_per_m2": -6.13, "asymmetry": 0.91, "isotope": "49Ti", "quadrupole_coupling_size_MHz": 36.6, "highest_NQR_line_MHz": 7.15}, "Ti2": {"Vzz_1e21_V_per_m2": -5.61, "asymmetry": 0.43, "isotope": "49Ti", "quadrupole_coupling_size_MHz": 33.5, "highest_NQR_line_MHz": 7.05}, "Ti3": {"Vzz_1e21_V_per_m2": 7.72, "asymmetry": 0.76, "isotope": "49Ti", "quadrupole_coupling_size_MHz": 46.1, "highest_NQR_line_MHz": 9.27}, "Br1": {"Vzz_1e21_V_per_m2": -9.08, "asymmetry": 0.56, "Vzz_axis": "along b", "isotope": "79Br", "quadrupole_coupling_size_MHz": 67.8, "highest_NQR_line_MHz": 35.7}, "Br2": {"Vzz_1e21_V_per_m2": -8.68, "asymmetry": 0.74, "Vzz_axis": "along b", "isotope": "79Br", "quadrupole_coupling_size_MHz": 64.8, "highest_NQR_line_MHz": 35.2}, "Br3": {"Vzz_1e21_V_per_m2": -9.78, "asymmetry": 0.75, "Vzz_axis": "along b", "isotope": "79Br", "quadrupole_coupling_size_MHz": 73.0, "highest_NQR_line_MHz": 39.7}, "Br4": {"Vzz_1e21_V_per_m2": 9.42, "asymmetry": 0.83, "Vzz_axis": "along a", "isotope": "79Br", "quadrupole_coupling_size_MHz": 70.3, "highest_NQR_line_MHz": 39.0}, "Br5": {"Vzz_1e21_V_per_m2": -13.6, "asymmetry": 0.53, "Vzz_axis": "at 88° to its shortest bond (to Ti)", "isotope": "79Br", "quadrupole_coupling_size_MHz": 102, "highest_NQR_line_MHz": 53.1}, "Br6": {"Vzz_1e21_V_per_m2": -7.32, "asymmetry": 0.17, "Vzz_axis": "at 84° to its shortest bond (to Ti)", "isotope": "79Br", "quadrupole_coupling_size_MHz": 54.6, "highest_NQR_line_MHz": 27.4}, "Br7": {"Vzz_1e21_V_per_m2": 8.78, "asymmetry": 0.75, "Vzz_axis": "towards a neighbouring Ti", "isotope": "79Br", "quadrupole_coupling_size_MHz": 65.6, "highest_NQR_line_MHz": 35.7}, "Br8": {"Vzz_1e21_V_per_m2": -11.7, "asymmetry": 0.71, "Vzz_axis": "at 89° to its shortest bond (to Ti)", "isotope": "79Br", "quadrupole_coupling_size_MHz": 87.1, "highest_NQR_line_MHz": 47.1}}}, "ground_state": {"method": "r²SCAN+U+rVV10", "program": "dft", "energy_above_hull_meV_per_atom": 3, "magnetic_order": "antiferromagnetic", "kind_of_order_is_decided_in_this_method": false}, "notes_on_the_results": {"notes": ["By Löwdin's projections, Br3's p orbital along the axis of Vzz holds 1.85 electrons, and the two across it 1.78 each on average; Br5's p orbital along the axis of Vzz holds 1.88 electrons, and the two across it 1.77 each on average; Br8's p orbital along the axis of Vzz holds 1.86 electrons, and the two across it 1.78 each on average. These counts move charge from anions to cations, so they compare only between sites with like neighbours, and to about 0.03 electron. In our tests an imbalance of under 0.2 electron followed the gradient poorly.", "Where the asymmetry is near 1, Vzz's sign and axis say little.", "The remaining notes are on the crystal's structure and ground state.", "The crystal's relaxation began in space group R-3m with 19 atoms in the primitive cell, and didn't keep that symmetry.", "The magnetic order is undecided, since the lowest states are too close to rank with confidence.", "The gap depends on the order: in r²SCAN+U+rVV10 and on the same k-points, another state, with a net moment of 2.0 μB per formula unit, has a gap that is 0.12 eV narrower.", "The electrons with a U may settle in several states, and this is the lowest that a search found in this cell."]}, "run_times": {"this_property": ["r²SCAN+U+rVV10 single point with electric field gradients (38 atoms, 54 k-points, spin-polarised): 2.5 min on 16 vCPUs (AMD EPYC).", "r²SCAN+U+rVV10 single point (38 atoms, 54 k-points, spin-polarised): 3.8 min on 16 vCPUs (AMD EPYC).", "Together these used 1.7 vCPU-hours."]}}